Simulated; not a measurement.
{"formula": "Mg2NbRh3", "space_group": "P-3m1", "property": "relaxed structure and formation energy", "method": {"name": "r²SCAN", "program": "dft", "known_error": "On alloys and other crystals with few anions or none in our tests, it missed measured formation enthalpies by 0.05 eV per atom and volumes by 1.5% on average. Its competing phases and elements may have used any of our builds. Put on one zero, their energies agreed within 0.13 meV per atom in nine of ten, but about one magnetic run in fifty ended in another state."}, "notes": ["A learned potential took the relaxation's first steps, and DFT finished it. No distortion of lower symmetry was looked for, except any that an order of spins or orbitals brings, so the crystal may be unstable against one.", "The hull is built from a list of measured and predicted phases of these elements, in the same method. Most of those were relaxed by a learned potential and then loosely by DFT, which in a few left the potential's cell as it was.", "In our tests the cohesive energies of 22 transition metals missed by 0.4 eV per atom on average, and a compound carries its elements' errors in proportion.", "The states at the Fermi level are averaged over about 0.1 eV.", "A label such as Rh1 counts that element's sites, in the structure's order.", "The formation energy is relative to hcp Mg, bcc Nb and fcc Rh."], "values": {"formation_energy_eV_per_atom": -0.604, "energy_above_hull_meV_per_atom": 0, "cohesive_energy_eV_per_atom": 4.97, "band_gap_eV": 0.0, "states_at_fermi_level_per_eV_per_atom": 0.19, "unenhanced_sommerfeld_coefficient_mJ_per_K2_per_mol_of_atoms": 0.46, "density_g_per_cm3": 8.27, "volume_Å3_per_atom": 15.07, "magnetic_order": "none", "dimensions_of_bonding": 3, "is_polar": false, "nearest_neighbours_Å": {"Mg–Rh": 2.67, "Nb–Rh": 2.67}, "neighbours": {"Mg": "8 Rh at 2.67 to 2.75 Å, 3 Mg at 3.03 Å and 3 Nb at 3.15 Å", "Nb": "8 Rh (6 at 2.67 and 2 at 2.70 Å) and 6 Mg at 3.15 Å", "Rh1": "6 Mg at 2.67 Å, 2 Nb at 2.70 Å and 6 Rh at 3.15 Å", "Rh2": "3 Nb at 2.67 Å, 5 Mg (1 at 2.69, 1 at 2.70 and 3 at 2.75 Å) and 6 Rh (3 at 3.03 and 3 at 3.15 Å)"}, "lowest_mixture_of_other_formulas": [{"formula": "Mg3NbRh4", "space_group": "I4/mmm", "share_of_atoms": 0.889, "formation_energy_eV_per_atom": -0.617, "structure_is_by_analogy": true}, {"formula": "Nb2Rh", "space_group": "P4_2/mnm", "share_of_atoms": 0.067, "formation_energy_eV_per_atom": -0.365, "structure_is_from": "Alexandria"}, {"formula": "NbRh3", "space_group": "P6_3/mmc", "share_of_atoms": 0.044, "formation_energy_eV_per_atom": -0.582, "structure_is_from": "the Materials Project"}], "energy_above_that_mixture_meV_per_atom": -6}, "structure": {"cell": {"a": 4.4, "c": 5.39}, "sites": [["Mg", "2d", "1/3", "2/3", 0.3465], ["Nb", "1a", 0, 0, 0], ["Rh", "1b", 0, 0, 0.5], ["Rh", "2d", "1/3", "2/3", 0.8468]], "relaxed_in": "r²SCAN", "before_relaxation": {"source": "a guess, made by putting other elements into another crystal's structure, and relaxing or resizing it with learned potentials", "space_group": "P-3m1", "cell": {"a": 4.409, "c": 5.367}, "sites": [["Mg", "2d", "1/3", "2/3", 0.3469], ["Nb", "1a", 0, 0, 0], ["Rh", "1b", 0, 0, 0.5], ["Rh", "2d", "1/3", "2/3", 0.8481]]}}, "notes_on_the_results": {"notes": ["Learned potentials relaxed some other structures of this formula and put them higher, and DFT didn't calculate them. The nearest is in space group P4/mmm, and is estimated to lie about 70 meV per atom higher.", "The relaxed crystal is itself among the listed phases, one built by analogy with a form of Mg₂Rh₃Bi.", "No lower state came from starting with parallel or opposed spins.", "It has no gap, as the valence and conduction bands overlap, by at least 0.61 eV."]}, "run_times": {"relaxation_and_ground_state": ["The learned potential PET-MAD, first guess at the structure, which DFT may not use (6 atoms): 9 s on 4 vCPUs (Intel Xeon).", "r²SCAN single point, 9 runs: from 6 s (6 atoms, 486 k-points, light settings) to 17 s (12 atoms, 243 k-points, spin-polarised, light settings) on 4 vCPUs (AMD EPYC), summing to 86 s.", "r²SCAN single point, 2 runs (12 atoms, spin-polarised, light settings): 13 s (224 k-points) and 14 s (256 k-points) on 16 vCPUs (AMD EPYC).", "r²SCAN relaxation (6 atoms, 525 k-points, 4 steps): 10 s on 4 vCPUs (AMD EPYC).", "r²SCAN single point with band energies, 3 runs (6 atoms, 486 k-points): from 8 s (bands at 20 k-points) to 16 s (bands at 231 k-points) on 4 vCPUs (AMD EPYC), summing to 32 s.", "r²SCAN single point with band energies (6 atoms, 486 k-points, bands at 885 k-points): 10 s on 16 vCPUs (AMD EPYC).", "Together these used 19 vCPU-minutes."]}}